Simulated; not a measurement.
{"formula": "NdCo2In", "space_group": "Pmma", "property": "Bader charges", "method": {"name": "r²SCAN, with Bader's analysis of the density", "program": "our DFT code", "known_error": "In our tests on ten compounds of lanthanides with 4f in the core, our DFT code's charge on the lanthanide was 0.03 to 0.08 e higher than VASP's, and no other element's differed by more."}, "notes": ["Sites are numbered by element in the order of the structure's list, and are given only where an element's atoms differ by 0.05 e or more.", "A Bader charge is not an oxidation state: in a salt it's usually smaller, and in an alloy it also counts how the atoms share the space.", "Our own script averages the atoms' charges, and gives any maximum of the density on a bond between two like atoms of a non-metal or metalloid to those atoms.", "Electrons between the atoms, as in an electride, count as an atom's unless the density has a maximum there.", "The remaining notes are on the crystal's structure and ground state.", "Nd is calculated as trivalent, with its 4f electrons held in the core, so their moment and levels are left out. Its PAW file is pslibrary's, regenerated with an added f projector that was set by agreement with VASP.", "r²SCAN puts the magnetic metals Cr, Fe and Co too low in energy beside many of their compounds, so one that has been made can seem unstable, most of all where that element is among its competing phases.", "r²SCAN can give a metal moments that are too large, or that the real one lacks, and can choose the wrong order."], "caution": "The crystal's structure or ground state is in some doubt; see the notes after the results.", "values": {"mean_charges_e": {"Nd": 1.34, "Co": -0.36, "In": -0.63}, "charges_of_unlike_sites_e": {"Co1": -0.31, "Co2": -0.41}, "mean_basin_volumes_Å3": {"Nd": 21.0, "Co": 14.6, "In": 27.1}}, "structure": {"cell": {"a": 5.136, "b": 4.026, "c": 7.486}, "sites": [["Nd", "2e", 0.25, 0, 0.2993], ["Co", "2b", 0, 0.5, 0], ["Co", "2e", 0.25, 0, 0.9281], ["In", "2f", 0.25, 0.5, 0.6666]], "relaxed_in": "r²SCAN", "starting_structure": "a calculated one from the Materials Project"}, "ground_state": {"method": "r²SCAN", "program": "our DFT code", "energy_above_hull_meV_per_atom": 72, "magnetic_order_without_4f_moments": "ferromagnetic", "kind_of_order_is_decided_in_this_method": false}, "notes_on_the_results": {"notes": ["The remaining notes are on the crystal's structure and ground state.", "The magnetic order is undecided, since the lowest states are too close to rank with confidence."]}, "run_times": {"this_property": ["Our DFT code, r²SCAN single point with Bader charges (8 atoms, 560 k-points, spin-polarised): 44 s on 16 vCPUs (AMD EPYC)."]}}